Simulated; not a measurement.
{"series": "A film of a polar (Pca2₁) fluorite-type crystal (111), 6 cation planes thick, at the polar bulk's lattice, between Re(0001) electrodes", "what_changes": "the film", "about": "These values are gathered from the members' own records, and the series may have further members that aren't given here. A pair of members is compared in the methods that have both. The methods disagree on it if two put it in opposite orders, each by more than any stated margin, and it's otherwise too close to tell if one is within that margin. Signs are counted likewise. A percentage is null where the mean size is within the margin. Agreement between methods doesn't show that they're right.", "quantities": [{"quantity": "the electron barrier at the top electrode, with the polarisation pointing towards it, with HSE06's band edges, in eV", "methods_and_checks": ["Each is a shorted, periodic stack at 0 K, relaxed in r²SCAN+rVV10 in VASP from one domain, with interfaces that the learned potential PET-MAD proposed. The other methods are single points on that structure. The electrodes are strained onto the film, by amounts and in cells that can differ between members. An alloy is one ordered arrangement. A stack with an electrode of pure Fe, Co or Ni has collinear spin, and any other has no spin, even if it's magnetic. A barrier is the distance from the Fermi level to the film's band edge, extrapolated to its outermost cations along the straight line of the electrostatic potential at its middle's atoms, whose slope is the field. In a polar (001) fluorite that line is fitted with a tail from each face, which falls to 31% a plane, so its field is the one that the middle would have without the faces' distortions. The values with HSE06's edges are r²SCAN+rVV10's, moved by HSE06's shift of the edge in the film's bulk, so for one bulk their changes are r²SCAN+rVV10's own. These ideal interfaces miss our marks against measured ones, which are rough, oxidised and full of defects. Our 52 barriers with HSE06's edges are a mean of 0.6 eV (28%) off, counting three that we couldn't calculate as wholly wrong, and their changes between electrodes 0.47 eV (94%), with 71% of signs right. In GaN the Fermi level always came out too near the valence band, by up to 1.2 eV. In our own tests, HSE06 in the whole stack differed from its edges alone by a mean of 0.15 eV, and by up to 0.7 (25%). An electrode twice as thick moved two stacks' barriers by up to 0.07 eV (3%), and Quantum ESPRESSO matched VASP's PBEsol barriers to a mean of 0.01 eV (under 1%). Faces of nearly the same energy can have very different barriers, and the search can miss a lower one. Between HfO₂, Hf₀.₅Zr₀.₅O₂ and ZrO₂ on one electrode, beyond the usual shift between those films, 30% of the barriers differed by over 0.25 eV (14% of their mean), and the worst by 2.5 eV, which can reverse the change on switching. So such a difference may come from the face that was found, and not from the film or electrode."], "members": [{"member": "HfO₂", "note": "Its cell has 45 Å², with an electrode strained by up to 3%.", "HSE06's edges on r²SCAN+rVV10's line-up": 2.54}, {"member": "Hf₀.₅Zr₀.₅O₂", "note": "Its cell has 45 Å², with an electrode strained by up to 2%.", "HSE06's edges on r²SCAN+rVV10's line-up": 2.22}, {"member": "ZrO₂", "note": "Its cell has 46 Å², with an electrode strained by up to 2%.", "HSE06's edges on r²SCAN+rVV10's line-up": 1.58}]}, {"quantity": "the electron barrier at the top electrode, with the polarisation pointing towards it, in eV", "methods_and_checks": ["Each is a shorted, periodic stack at 0 K, relaxed in r²SCAN+rVV10 in VASP from one domain, with interfaces that the learned potential PET-MAD proposed. The other methods are single points on that structure. The electrodes are strained onto the film, by amounts and in cells that can differ between members. An alloy is one ordered arrangement. A stack with an electrode of pure Fe, Co or Ni has collinear spin, and any other has no spin, even if it's magnetic. A barrier is the distance from the Fermi level to the film's band edge, extrapolated to its outermost cations along the straight line of the electrostatic potential at its middle's atoms, whose slope is the field. In a polar (001) fluorite that line is fitted with a tail from each face, which falls to 31% a plane, so its field is the one that the middle would have without the faces' distortions. These ideal interfaces miss our marks against measured ones, which are rough, oxidised and full of defects. Our 52 barriers with HSE06's edges are a mean of 0.6 eV (28%) off, counting three that we couldn't calculate as wholly wrong, and their changes between electrodes 0.47 eV (94%), with 71% of signs right. In GaN the Fermi level always came out too near the valence band, by up to 1.2 eV. In our own tests, HSE06 in the whole stack differed from its edges alone by a mean of 0.15 eV, and by up to 0.7 (25%). An electrode twice as thick moved two stacks' barriers by up to 0.07 eV (3%), and Quantum ESPRESSO matched VASP's PBEsol barriers to a mean of 0.01 eV (under 1%). Faces of nearly the same energy can have very different barriers, and the search can miss a lower one. Between HfO₂, Hf₀.₅Zr₀.₅O₂ and ZrO₂ on one electrode, beyond the usual shift between those films, 30% of the barriers differed by over 0.25 eV (14% of their mean), and the worst by 2.5 eV, which can reverse the change on switching. So such a difference may come from the face that was found, and not from the film or electrode."], "members": [{"member": "HfO₂", "note": "Its cell has 45 Å², with an electrode strained by up to 3%.", "r²SCAN+rVV10": 2.11, "PBEsol": 1.83, "LDA": 1.74, "RPBE": 1.96}, {"member": "Hf₀.₅Zr₀.₅O₂", "note": "Its cell has 45 Å², with an electrode strained by up to 2%.", "r²SCAN+rVV10": 1.8, "PBEsol": 1.55, "LDA": 1.49, "RPBE": 1.61, "TASK": 2.13}, {"member": "ZrO₂", "note": "Its cell has 46 Å², with an electrode strained by up to 2%.", "r²SCAN+rVV10": 1.18, "PBEsol": 0.99, "LDA": 0.95, "RPBE": 1.04, "TASK": 1.43}], "agreement": {"margin": 0.05, "all methods": {"on_each_member's_sign": {"agree": 3, "disagree": 0}, "on_each_pair's_order": {"agree": 3, "disagree": 0}}, "PBEsol against r²SCAN+rVV10": {"on_each_member's_sign": {"agree": 3, "disagree": 0}, "on_each_pair's_order": {"agree": 3, "disagree": 0}, "mean_difference": -0.24, "mean_absolute_difference_as_percent_of_the_mean_size": 14.1, "mean_absolute_difference_in_changes_between_members_as_percent_of_their_mean_size": 9.7}, "LDA against r²SCAN+rVV10": {"on_each_member's_sign": {"agree": 3, "disagree": 0}, "on_each_pair's_order": {"agree": 3, "disagree": 0}, "mean_difference": -0.303, "mean_absolute_difference_as_percent_of_the_mean_size": 17.9, "mean_absolute_difference_in_changes_between_members_as_percent_of_their_mean_size": 15.1}, "RPBE against r²SCAN+rVV10": {"on_each_member's_sign": {"agree": 3, "disagree": 0}, "on_each_pair's_order": {"agree": 3, "disagree": 0}, "mean_difference": -0.16, "mean_absolute_difference_as_percent_of_the_mean_size": 9.4, "mean_absolute_difference_in_changes_between_members_as_percent_of_their_mean_size": 5.4}, "TASK against r²SCAN+rVV10": {"on_each_member's_sign": {"agree": 2, "disagree": 0}, "on_each_pair's_order": {"agree": 1, "disagree": 0}, "mean_difference": 0.29, "mean_absolute_difference_as_percent_of_the_mean_size": 19.5, "mean_absolute_difference_in_changes_between_members_as_percent_of_their_mean_size": 12.9}}}, {"quantity": "the electron barrier at the top electrode, with the polarisation pointing away from it, with HSE06's band edges, in eV", "methods_and_checks": ["Each is a shorted, periodic stack at 0 K, relaxed in r²SCAN+rVV10 in VASP from one domain, with interfaces that the learned potential PET-MAD proposed. The other methods are single points on that structure. The electrodes are strained onto the film, by amounts and in cells that can differ between members. An alloy is one ordered arrangement. A stack with an electrode of pure Fe, Co or Ni has collinear spin, and any other has no spin, even if it's magnetic. A barrier is the distance from the Fermi level to the film's band edge, extrapolated to its outermost cations along the straight line of the electrostatic potential at its middle's atoms, whose slope is the field. In a polar (001) fluorite that line is fitted with a tail from each face, which falls to 31% a plane, so its field is the one that the middle would have without the faces' distortions. The values with HSE06's edges are r²SCAN+rVV10's, moved by HSE06's shift of the edge in the film's bulk, so for one bulk their changes are r²SCAN+rVV10's own. These ideal interfaces miss our marks against measured ones, which are rough, oxidised and full of defects. Our 52 barriers with HSE06's edges are a mean of 0.6 eV (28%) off, counting three that we couldn't calculate as wholly wrong, and their changes between electrodes 0.47 eV (94%), with 71% of signs right. In GaN the Fermi level always came out too near the valence band, by up to 1.2 eV. In our own tests, HSE06 in the whole stack differed from its edges alone by a mean of 0.15 eV, and by up to 0.7 (25%). An electrode twice as thick moved two stacks' barriers by up to 0.07 eV (3%), and Quantum ESPRESSO matched VASP's PBEsol barriers to a mean of 0.01 eV (under 1%). Faces of nearly the same energy can have very different barriers, and the search can miss a lower one. Between HfO₂, Hf₀.₅Zr₀.₅O₂ and ZrO₂ on one electrode, beyond the usual shift between those films, 30% of the barriers differed by over 0.25 eV (14% of their mean), and the worst by 2.5 eV, which can reverse the change on switching. So such a difference may come from the face that was found, and not from the film or electrode."], "members": [{"member": "HfO₂", "note": "Its cell has 45 Å², with an electrode strained by up to 3%.", "HSE06's edges on r²SCAN+rVV10's line-up": 2.34}, {"member": "Hf₀.₅Zr₀.₅O₂", "note": "Its cell has 45 Å², with an electrode strained by up to 2%.", "HSE06's edges on r²SCAN+rVV10's line-up": 2.07}, {"member": "ZrO₂", "note": "Its cell has 46 Å², with an electrode strained by up to 2%.", "HSE06's edges on r²SCAN+rVV10's line-up": 1.8}]}, {"quantity": "the electron barrier at the top electrode, with the polarisation pointing away from it, in eV", "methods_and_checks": ["Each is a shorted, periodic stack at 0 K, relaxed in r²SCAN+rVV10 in VASP from one domain, with interfaces that the learned potential PET-MAD proposed. The other methods are single points on that structure. The electrodes are strained onto the film, by amounts and in cells that can differ between members. An alloy is one ordered arrangement. A stack with an electrode of pure Fe, Co or Ni has collinear spin, and any other has no spin, even if it's magnetic. A barrier is the distance from the Fermi level to the film's band edge, extrapolated to its outermost cations along the straight line of the electrostatic potential at its middle's atoms, whose slope is the field. In a polar (001) fluorite that line is fitted with a tail from each face, which falls to 31% a plane, so its field is the one that the middle would have without the faces' distortions. These ideal interfaces miss our marks against measured ones, which are rough, oxidised and full of defects. Our 52 barriers with HSE06's edges are a mean of 0.6 eV (28%) off, counting three that we couldn't calculate as wholly wrong, and their changes between electrodes 0.47 eV (94%), with 71% of signs right. In GaN the Fermi level always came out too near the valence band, by up to 1.2 eV. In our own tests, HSE06 in the whole stack differed from its edges alone by a mean of 0.15 eV, and by up to 0.7 (25%). An electrode twice as thick moved two stacks' barriers by up to 0.07 eV (3%), and Quantum ESPRESSO matched VASP's PBEsol barriers to a mean of 0.01 eV (under 1%). Faces of nearly the same energy can have very different barriers, and the search can miss a lower one. Between HfO₂, Hf₀.₅Zr₀.₅O₂ and ZrO₂ on one electrode, beyond the usual shift between those films, 30% of the barriers differed by over 0.25 eV (14% of their mean), and the worst by 2.5 eV, which can reverse the change on switching. So such a difference may come from the face that was found, and not from the film or electrode."], "members": [{"member": "HfO₂", "note": "Its cell has 45 Å², with an electrode strained by up to 3%.", "r²SCAN+rVV10": 1.92, "PBEsol": 1.65, "LDA": 1.57, "RPBE": 1.78}, {"member": "Hf₀.₅Zr₀.₅O₂", "note": "Its cell has 45 Å², with an electrode strained by up to 2%.", "r²SCAN+rVV10": 1.64, "PBEsol": 1.4, "LDA": 1.35, "RPBE": 1.47, "TASK": 1.98}, {"member": "ZrO₂", "note": "Its cell has 46 Å², with an electrode strained by up to 2%.", "r²SCAN+rVV10": 1.39, "PBEsol": 1.17, "LDA": 1.12, "RPBE": 1.22, "TASK": 1.69}], "agreement": {"margin": 0.05, "all methods": {"on_each_member's_sign": {"agree": 3, "disagree": 0}, "on_each_pair's_order": {"agree": 3, "disagree": 0}}, "PBEsol against r²SCAN+rVV10": {"on_each_member's_sign": {"agree": 3, "disagree": 0}, "on_each_pair's_order": {"agree": 3, "disagree": 0}, "mean_difference": -0.243, "mean_absolute_difference_as_percent_of_the_mean_size": 14.7, "mean_absolute_difference_in_changes_between_members_as_percent_of_their_mean_size": 9.4}, "LDA against r²SCAN+rVV10": {"on_each_member's_sign": {"agree": 3, "disagree": 0}, "on_each_pair's_order": {"agree": 3, "disagree": 0}, "mean_difference": -0.303, "mean_absolute_difference_as_percent_of_the_mean_size": 18.4, "mean_absolute_difference_in_changes_between_members_as_percent_of_their_mean_size": 15.1}, "RPBE against r²SCAN+rVV10": {"on_each_member's_sign": {"agree": 3, "disagree": 0}, "on_each_pair's_order": {"agree": 3, "disagree": 0}, "mean_difference": -0.16, "mean_absolute_difference_as_percent_of_the_mean_size": 9.7, "mean_absolute_difference_in_changes_between_members_as_percent_of_their_mean_size": 5.7}, "TASK against r²SCAN+rVV10": {"on_each_member's_sign": {"agree": 2, "disagree": 0}, "on_each_pair's_order": {"agree": 1, "disagree": 0}, "mean_difference": 0.32, "mean_absolute_difference_as_percent_of_the_mean_size": 21.1, "mean_absolute_difference_in_changes_between_members_as_percent_of_their_mean_size": 16.0}}}, {"quantity": "the upward polarisation in the film's middle, as a share of the bulk's at the same strain, after relaxing from the upward state", "methods_and_checks": ["Each is a shorted, periodic stack at 0 K, relaxed in r²SCAN+rVV10 in VASP from one domain, with interfaces that the learned potential PET-MAD proposed. The other methods are single points on that structure. The electrodes are strained onto the film, by amounts and in cells that can differ between members. An alloy is one ordered arrangement. A stack with an electrode of pure Fe, Co or Ni has collinear spin, and any other has no spin, even if it's magnetic. The barriers' changes on switching also miss our mark. Eight are a mean of 0.7 eV (130%) from measured ones, which is worse than guessing no change. SrRuO₃'s screening length on BaTiO₃ is 2.1 and 3.4 times two measured ones. An electrode twice as thick moved two stacks' changes by 0.05 eV (14 and 10%). Faces of nearly the same energy can have very different barriers, and the search can miss a lower one. Between HfO₂, Hf₀.₅Zr₀.₅O₂ and ZrO₂ on one electrode, beyond the usual shift between those films, 30% of the barriers differed by over 0.25 eV (14% of their mean), and the worst by 2.5 eV, which can reverse the change on switching. So such a difference may come from the face that was found, and not from the film or electrode."], "members": [{"member": "HfO₂", "note": "Its cell has 45 Å², with an electrode strained by up to 3%.", "r²SCAN+rVV10": 1.07}, {"member": "Hf₀.₅Zr₀.₅O₂", "note": "Its cell has 45 Å², with an electrode strained by up to 2%.", "r²SCAN+rVV10": 1.07}, {"member": "ZrO₂", "note": "Its cell has 46 Å², with an electrode strained by up to 2%.", "r²SCAN+rVV10": 0.94}]}, {"quantity": "the top electrode's electron barrier with the polarisation pointing away from it, less that with it pointing towards it, in eV", "methods_and_checks": ["Each is a shorted, periodic stack at 0 K, relaxed in r²SCAN+rVV10 in VASP from one domain, with interfaces that the learned potential PET-MAD proposed. The other methods are single points on that structure. The electrodes are strained onto the film, by amounts and in cells that can differ between members. An alloy is one ordered arrangement. A stack with an electrode of pure Fe, Co or Ni has collinear spin, and any other has no spin, even if it's magnetic. A barrier is the distance from the Fermi level to the film's band edge, extrapolated to its outermost cations along the straight line of the electrostatic potential at its middle's atoms, whose slope is the field. In a polar (001) fluorite that line is fitted with a tail from each face, which falls to 31% a plane, so its field is the one that the middle would have without the faces' distortions. A cubic electrode on a perovskite starts from one registry in both polarities, and otherwise each polarity has its own lowest interfaces. A change in their bonding can outweigh the imperfect screening, and reverse the sign. The barriers' changes on switching also miss our mark. Eight are a mean of 0.7 eV (130%) from measured ones, which is worse than guessing no change. SrRuO₃'s screening length on BaTiO₃ is 2.1 and 3.4 times two measured ones. An electrode twice as thick moved two stacks' changes by 0.05 eV (14 and 10%). Faces of nearly the same energy can have very different barriers, and the search can miss a lower one. Between HfO₂, Hf₀.₅Zr₀.₅O₂ and ZrO₂ on one electrode, beyond the usual shift between those films, 30% of the barriers differed by over 0.25 eV (14% of their mean), and the worst by 2.5 eV, which can reverse the change on switching. So such a difference may come from the face that was found, and not from the film or electrode."], "members": [{"member": "HfO₂", "note": "Its cell has 45 Å², with an electrode strained by up to 3%.", "r²SCAN+rVV10": -0.19, "PBEsol": -0.18, "LDA": -0.17, "RPBE": -0.18}, {"member": "Hf₀.₅Zr₀.₅O₂", "note": "Its cell has 45 Å², with an electrode strained by up to 2%.", "r²SCAN+rVV10": -0.15, "PBEsol": -0.14, "LDA": -0.14, "RPBE": -0.15, "TASK": -0.14}, {"member": "ZrO₂", "note": "Its cell has 46 Å², with an electrode strained by up to 2%.", "r²SCAN+rVV10": 0.22, "PBEsol": 0.18, "LDA": 0.17, "RPBE": 0.19, "TASK": 0.26}], "agreement": {"margin": 0.05, "all methods": {"on_each_member's_sign": {"agree": 3, "disagree": 0}, "on_each_pair's_order": {"agree": 2, "disagree": 0, "too_close_to_tell": 1}}, "PBEsol against r²SCAN+rVV10": {"on_each_member's_sign": {"agree": 3, "disagree": 0}, "on_each_pair's_order": {"agree": 2, "disagree": 0, "too_close_to_tell": 1}, "mean_difference": -0.00667, "mean_absolute_difference_as_percent_of_the_mean_size": 10.7, "mean_absolute_difference_in_changes_between_members_as_percent_of_their_mean_size": 12.2}, "LDA against r²SCAN+rVV10": {"on_each_member's_sign": {"agree": 3, "disagree": 0}, "on_each_pair's_order": {"agree": 2, "disagree": 0, "too_close_to_tell": 1}, "mean_difference": -0.00667, "mean_absolute_difference_as_percent_of_the_mean_size": 14.3, "mean_absolute_difference_in_changes_between_members_as_percent_of_their_mean_size": 17.1}, "RPBE against r²SCAN+rVV10": {"on_each_member's_sign": {"agree": 3, "disagree": 0}, "on_each_pair's_order": {"agree": 2, "disagree": 0, "too_close_to_tell": 1}, "mean_difference": -0.00667, "mean_absolute_difference_as_percent_of_the_mean_size": 7.1, "mean_absolute_difference_in_changes_between_members_as_percent_of_their_mean_size": 9.8}, "TASK against r²SCAN+rVV10": {"on_each_member's_sign": {"agree": 2, "disagree": 0}, "on_each_pair's_order": {"agree": 1, "disagree": 0}, "mean_difference": 0.025, "mean_absolute_difference_as_percent_of_the_mean_size": 13.5, "mean_absolute_difference_in_changes_between_members_as_percent_of_their_mean_size": 8.1}}}, {"quantity": "the top electrode's effective screening length, in Å", "methods_and_checks": ["Each is a shorted, periodic stack at 0 K, relaxed in r²SCAN+rVV10 in VASP from one domain, with interfaces that the learned potential PET-MAD proposed. The other methods are single points on that structure. The electrodes are strained onto the film, by amounts and in cells that can differ between members. An alloy is one ordered arrangement. A stack with an electrode of pure Fe, Co or Ni has collinear spin, and any other has no spin, even if it's magnetic. A barrier is the distance from the Fermi level to the film's band edge, extrapolated to its outermost cations along the straight line of the electrostatic potential at its middle's atoms, whose slope is the field. In a polar (001) fluorite that line is fitted with a tail from each face, which falls to 31% a plane, so its field is the one that the middle would have without the faces' distortions. The effective screening length is ε₀ times the barrier's change on switching, over the displacement field's. A cubic electrode on a perovskite starts from one registry in both polarities, and otherwise each polarity has its own lowest interfaces. A change in their bonding can outweigh the imperfect screening, and reverse the sign. The barriers' changes on switching also miss our mark. Eight are a mean of 0.7 eV (130%) from measured ones, which is worse than guessing no change. SrRuO₃'s screening length on BaTiO₃ is 2.1 and 3.4 times two measured ones. An electrode twice as thick moved two stacks' changes by 0.05 eV (14 and 10%). Faces of nearly the same energy can have very different barriers, and the search can miss a lower one. Between HfO₂, Hf₀.₅Zr₀.₅O₂ and ZrO₂ on one electrode, beyond the usual shift between those films, 30% of the barriers differed by over 0.25 eV (14% of their mean), and the worst by 2.5 eV, which can reverse the change on switching. So such a difference may come from the face that was found, and not from the film or electrode."], "members": [{"member": "HfO₂", "note": "Its cell has 45 Å², with an electrode strained by up to 3%.", "r²SCAN+rVV10": -0.025}, {"member": "Hf₀.₅Zr₀.₅O₂", "note": "Its cell has 45 Å², with an electrode strained by up to 2%.", "r²SCAN+rVV10": -0.02}, {"member": "ZrO₂", "note": "Its cell has 46 Å², with an electrode strained by up to 2%.", "r²SCAN+rVV10": 0.033}]}, {"quantity": "the field along the polarisation, in MV/cm", "methods_and_checks": ["Each is a shorted, periodic stack at 0 K, relaxed in r²SCAN+rVV10 in VASP from one domain, with interfaces that the learned potential PET-MAD proposed. The other methods are single points on that structure. The electrodes are strained onto the film, by amounts and in cells that can differ between members. An alloy is one ordered arrangement. A stack with an electrode of pure Fe, Co or Ni has collinear spin, and any other has no spin, even if it's magnetic. A barrier is the distance from the Fermi level to the film's band edge, extrapolated to its outermost cations along the straight line of the electrostatic potential at its middle's atoms, whose slope is the field. In a polar (001) fluorite that line is fitted with a tail from each face, which falls to 31% a plane, so its field is the one that the middle would have without the faces' distortions. A cubic electrode on a perovskite starts from one registry in both polarities, and otherwise each polarity has its own lowest interfaces. A change in their bonding can outweigh the imperfect screening, and reverse the sign. The barriers' changes on switching also miss our mark. Eight are a mean of 0.7 eV (130%) from measured ones, which is worse than guessing no change. SrRuO₃'s screening length on BaTiO₃ is 2.1 and 3.4 times two measured ones. An electrode twice as thick moved two stacks' changes by 0.05 eV (14 and 10%). Faces of nearly the same energy can have very different barriers, and the search can miss a lower one. Between HfO₂, Hf₀.₅Zr₀.₅O₂ and ZrO₂ on one electrode, beyond the usual shift between those films, 30% of the barriers differed by over 0.25 eV (14% of their mean), and the worst by 2.5 eV, which can reverse the change on switching. So such a difference may come from the face that was found, and not from the film or electrode."], "members": [{"member": "HfO₂", "note": "Its cell has 45 Å², with an electrode strained by up to 3%.", "r²SCAN+rVV10": 1.32, "PBEsol": 1.21, "LDA": 1.16, "RPBE": 1.26}, {"member": "Hf₀.₅Zr₀.₅O₂", "note": "Its cell has 45 Å², with an electrode strained by up to 2%.", "r²SCAN+rVV10": 1.05, "PBEsol": 0.97, "LDA": 0.92, "RPBE": 1.0, "TASK": 0.98}, {"member": "ZrO₂", "note": "Its cell has 46 Å², with an electrode strained by up to 2%.", "r²SCAN+rVV10": -1.46, "PBEsol": -1.23, "LDA": -1.17, "RPBE": -1.26, "TASK": -1.74}], "agreement": {"margin": 0.3, "all methods": {"on_each_member's_sign": {"agree": 3, "disagree": 0}, "on_each_pair's_order": {"agree": 2, "disagree": 0, "too_close_to_tell": 1}}, "PBEsol against r²SCAN+rVV10": {"on_each_member's_sign": {"agree": 3, "disagree": 0}, "on_each_pair's_order": {"agree": 2, "disagree": 0, "too_close_to_tell": 1}, "mean_difference": 0.0133, "mean_absolute_difference_as_percent_of_the_mean_size": 11.0, "mean_absolute_difference_in_changes_between_members_as_percent_of_their_mean_size": 12.2}, "LDA against r²SCAN+rVV10": {"on_each_member's_sign": {"agree": 3, "disagree": 0}, "on_each_pair's_order": {"agree": 2, "disagree": 0, "too_close_to_tell": 1}, "mean_difference": 0.0, "mean_absolute_difference_as_percent_of_the_mean_size": 15.1, "mean_absolute_difference_in_changes_between_members_as_percent_of_their_mean_size": 16.2}, "RPBE against r²SCAN+rVV10": {"on_each_member's_sign": {"agree": 3, "disagree": 0}, "on_each_pair's_order": {"agree": 2, "disagree": 0, "too_close_to_tell": 1}, "mean_difference": 0.03, "mean_absolute_difference_as_percent_of_the_mean_size": 8.1, "mean_absolute_difference_in_changes_between_members_as_percent_of_their_mean_size": 9.4}, "TASK against r²SCAN+rVV10": {"on_each_member's_sign": {"agree": 2, "disagree": 0}, "on_each_pair's_order": {"agree": 1, "disagree": 0}, "mean_difference": -0.175, "mean_absolute_difference_as_percent_of_the_mean_size": 13.9, "mean_absolute_difference_in_changes_between_members_as_percent_of_their_mean_size": 8.4}}}]}